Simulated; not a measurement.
{"formula": "C5H2F4N2", "space_group": "P2_1/c", "property": "relaxed structure and formation energy", "method": {"name": "r²SCAN+rVV10", "program": "dft", "known_error": "On molecular and organic crystals with hydrogen in our tests, none with a Hubbard U, it put 14 formation energies 0.1 eV per atom below their measured enthalpies, and made volumes 5% too small, on average. Its competing phases and elements may have used any of our builds. Put on one zero, their energies agreed within 0.13 meV per atom in nine of ten, but about one magnetic run in fifty ended in another state."}, "notes": ["The hull is built from a list of measured and predicted phases of these elements, in the same method. Most of those were relaxed by a learned potential and then loosely by DFT, which in a few left the potential's cell as it was.", "The cohesive energy is relative to free atoms, and not to free molecules.", "An organic compound can lie far above the hull and still keep, since its bonds change only over high barriers.", "The groups are judged by their atoms' distances, and leave out bonds to metals.", "A label such as C1 counts that element's sites, in the structure's order.", "The formation energy is relative to graphite, H₂ molecules, N₂ molecules and F₂ molecules.", "Our list of phases has no other structure of this formula, so none was compared.", "In a crystal of molecules, the gap in r²SCAN+rVV10 was typically 35 to 45% narrower than by G₀W₀ in our tests."], "values": {"formation_energy_eV_per_atom": -0.678, "energy_above_hull_meV_per_atom": 248, "cohesive_energy_eV_per_atom": 5.01, "band_gap_eV": 4.08, "gap_is_direct": true, "least_direct_gap_eV": 4.08, "density_g_per_cm3": 2.02, "volume_Å3_per_atom": 10.49, "magnetic_order": "none", "covalent_groups_of_non_metals_per_formula_unit": {"C5H2F4N2": 1}, "dimensions_of_bonding": 0, "is_polar": false, "nearest_neighbours_Å": {"H–N": 1.01, "C–N": 1.32, "C–F": 1.33}, "neighbours": {"C1 and C5": "1 F at 1.34 to 1.35 Å and 2 C at 1.37 to 1.41 Å", "C2 and C4": "1 N at 1.32 Å, 1 F at 1.33 to 1.34 Å and 1 C at 1.37 Å", "C3": "1 N at 1.34 Å and 2 C at 1.40 and 1.41 Å", "H1": "1 N at 1.02 Å, facing 1 N at 1.99 Å (N–H···N 163°)", "H2": "1 N at 1.01 Å, facing 1 F at 2.13 Å (N–H···F 146°)", "N1": "2 C at 1.32 Å (117° apart)", "N2": "2 H at 1.01 and 1.02 Å (118° apart) and 1 C at 1.34 Å", "F1, F2, F3 and F4": "1 C at 1.33 to 1.35 Å"}, "lowest_mixture_of_other_formulas": [{"formula": "C", "share_of_atoms": 0.33}, {"formula": "CF4", "space_group": "C2/c", "share_of_atoms": 0.275, "formation_energy_eV_per_atom": -2.036, "structure_is_from": "the Materials Project"}, {"formula": "NH4(HF)3F", "space_group": "R3c", "share_of_atoms": 0.264, "formation_energy_eV_per_atom": -1.365, "structure_is_from": "the Materials Project"}, {"formula": "N2", "space_group": "P4_2/mnm", "share_of_atoms": 0.132, "formation_energy_eV_per_atom": -0.047, "structure_is_from": "the Materials Project"}], "energy_above_that_mixture_meV_per_atom": 248}, "measured": ["Measured at an unlisted temperature: a = 6.105 Å, b = 13.286 Å, c = 7.468 Å and β = 94.77° (Vaganova et al., CrystEngComm, 2018; COD 7229854). The relaxed volume is 9.6% smaller. In the measured cell, the relaxed fractional coordinates put every atom but H within 0.09 Å of its measured place, and every H within 0.26 Å. A measured place of H is often rough, above all where it was found with X-rays, which hardly see H and put it too near the atom that it is bonded to.", "Measured: volume 11.61 Å³/atom (296 K, diffraction)."], "structure": {"cell": {"a": 5.94, "b": 13.038, "c": 7.101, "beta": 97.33}, "sites": [["C", "4e", 0.0379, 0.0886, 0.2068], ["C", "4e", 0.0804, 0.1912, 0.1873], ["C", "4e", 0.158, 0.5568, 0.2173], ["C", "4e", 0.2354, 0.7372, 0.1914], ["C", "4e", 0.2945, 0.637, 0.165], ["H", "4e", 0.1026, 0.0991, 0.7268], ["H", "4e", 0.3561, 0.0617, 0.6499], ["N", "4e", 0.0516, 0.7345, 0.7637], ["N", "4e", 0.2078, 0.042, 0.6942], ["F", "4e", 0.1801, 0.0167, 0.1559], ["F", "4e", 0.2656, 0.2205, 0.113], ["F", "4e", 0.3669, 0.6881, 0.6382], ["F", "4e", 0.4805, 0.6136, 0.0833]], "relaxed_in": "r²SCAN+rVV10", "before_relaxation": {"source": "a measured one from the Crystallography Open Database", "space_group": "P2_1/c", "cell": {"a": 6.105, "b": 13.286, "c": 7.468, "beta": 94.77}, "sites": [["C", "4e", 0.037, 0.088, 0.2085], ["C", "4e", 0.0771, 0.1884, 0.1854], ["C", "4e", 0.1521, 0.5573, 0.2135], ["C", "4e", 0.2298, 0.7335, 0.1946], ["C", "4e", 0.2874, 0.6359, 0.1646], ["H", "4e", 0.104, 0.086, 0.716], ["H", "4e", 0.319, 0.0558, 0.634], ["N", "4e", 0.0521, 0.7384, 0.768], ["N", "4e", 0.1995, 0.0401, 0.6857], ["F", "4e", 0.1767, 0.0174, 0.1581], ["F", "4e", 0.2573, 0.2161, 0.1091], ["F", "4e", 0.3615, 0.693, 0.6446], ["F", "4e", 0.4707, 0.6135, 0.0853]]}}, "notes_on_the_results": {"notes": ["DFT reaches this structure both by itself and after a learned potential has taken the relaxation's first steps. No distortion of lower symmetry was looked for, except any that an order of spins or orbitals brings, so the crystal may be unstable against one.", "Its volume ends 10% smaller than in the measured structure from which it began. The calculation leaves out thermal and zero-point expansion.", "The strongest bonds, judged by their lengths, form separate C₅H₂N₂F₄ groups, and the shortest contact between those is H–N at 1.99 Å. Between atoms other than H it is F–F at 2.84 Å.", "The relaxed crystal is itself among the listed phases, and the Materials Project or the COD lists a sample in its space group.", "No moments survive from a start with parallel spins.", "The band gap is direct, at Γ. The valence bands are as high at the zone-boundary point k = (0, 0.5, 0), to within 0.01 eV. Here k is in the reciprocal axes of the conventional cell."]}, "run_times": {"relaxation_and_ground_state": ["The learned potential PET-MAD, first guess at the structure, which DFT may not use (52 atoms): 15 s on 4 vCPUs (AMD EPYC).", "r²SCAN+rVV10 single point, 2 runs (52 atoms, 18 k-points, spin-polarised): 18 to 19 s each on 16 vCPUs (Intel Xeon).", "r²SCAN+rVV10 relaxation, 4 runs (52 atoms): from 22 s (12 k-points, 5 steps) to 62 s (18 k-points, 13 steps) on 16 vCPUs (Intel Xeon), summing to 2.3 min.", "r²SCAN+rVV10 single point with band energies, 3 runs (52 atoms, 18 k-points): from 14 s (bands at 10 k-points) to 39 s (bands at 78 k-points) on 16 vCPUs, summing to 78 s.", "Together these used 68 vCPU-minutes."]}}